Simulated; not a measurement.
{"series": "Loss of OiPr from La(OiPr)Z2 as a radical, in the gas", "what_changes": "the ligand Z, which stays", "about": "These values are gathered from the members' own records, and the series may have further members that aren't given here. A pair of members is compared in the methods that have both. The methods disagree on it if two put it in opposite orders, each by more than any stated margin, and it's otherwise too close to tell if one is within that margin. Signs are counted likewise. A percentage is null where the mean size is within the margin. Agreement between methods doesn't show that they're right.", "quantities": [{"quantity": "the reaction's enthalpy at 298 K, in kJ/mol", "methods_and_checks": ["Single points, in Gaussian bases, on PBE0-D3(BJ) structures, with shared vibrational and spin–orbit terms. CCSD(T) is in a triple-zeta basis, with MP2's correction to quadruple zeta. A member may never have been made. The check that follows covers only the members that are marked as within it. On 30 measured transition metals' bond enthalpies (nearly all to F, Cl or methyl, and none of them to Zr or Hf), ωB97M-V is off by a mean of 18 kJ/mol (4.8%), and passes the marks that were set beforehand."], "members": [{"member": "LaCp2(OiPr) (Z = Cp)", "note": "CCSD(T) is unsure for LaCp2, whose T1 diagnostic is 0.070.", "ωB97M-V": 484.1, "PBE0-D3(BJ)": 454.7, "r²SCAN-D4": 452.6, "ωB97M(2)": 477.6, "CCSD(T)": 486.1}, {"member": "LaCl2(OiPr) (Z = Cl)", "ωB97M-V": 501.8, "PBE0-D3(BJ)": 478.5, "r²SCAN-D4": 475.5, "ωB97M(2)": 497.6, "CCSD(T)": 498.1}, {"member": "La(OiPr)3 (Z = OiPr, isopropoxo)", "ωB97M-V": 458.1, "PBE0-D3(BJ)": 434.3, "r²SCAN-D4": 431.4, "ωB97M(2)": 448.8, "CCSD(T)": 454.9}], "agreement": {"margin": 4.0, "all methods": {"on_each_member's_sign": {"agree": 3, "disagree": 0}, "on_each_pair's_order": {"agree": 3, "disagree": 0}}, "PBE0-D3(BJ) against ωB97M-V": {"on_each_member's_sign": {"agree": 3, "disagree": 0}, "on_each_pair's_order": {"agree": 3, "disagree": 0}, "mean_difference": -25.5, "mean_absolute_difference_as_percent_of_the_mean_size": 5.3, "mean_absolute_difference_in_changes_between_members_as_percent_of_their_mean_size": 14.0}, "r²SCAN-D4 against ωB97M-V": {"on_each_member's_sign": {"agree": 3, "disagree": 0}, "on_each_pair's_order": {"agree": 3, "disagree": 0}, "mean_difference": -28.2, "mean_absolute_difference_as_percent_of_the_mean_size": 5.9, "mean_absolute_difference_in_changes_between_members_as_percent_of_their_mean_size": 11.9}, "ωB97M(2) against ωB97M-V": {"on_each_member's_sign": {"agree": 3, "disagree": 0}, "on_each_pair's_order": {"agree": 3, "disagree": 0}, "mean_difference": -6.67, "mean_absolute_difference_as_percent_of_the_mean_size": 1.4, "mean_absolute_difference_in_changes_between_members_as_percent_of_their_mean_size": 11.7}, "CCSD(T) against ωB97M-V": {"on_each_member's_sign": {"agree": 3, "disagree": 0}, "on_each_pair's_order": {"agree": 3, "disagree": 0}, "mean_difference": -1.63, "mean_absolute_difference_as_percent_of_the_mean_size": 0.6, "mean_absolute_difference_in_changes_between_members_as_percent_of_their_mean_size": 13.0}}}, {"quantity": "the length of the bond that breaks, in Å", "methods_and_checks": ["Relaxed in PBE0-D3(BJ), in the DFT code. On 33 measured gas-phase bond lengths, PBE0-D3(BJ) is off by a mean of 0.009 Å (0.5%), and passes the marks that were set beforehand."], "members": [{"member": "LaCp2(OiPr) (Z = Cp)", "PBE0-D3(BJ)": 2.128}, {"member": "LaCl2(OiPr) (Z = Cl)", "PBE0-D3(BJ)": 2.072}, {"member": "La(OiPr)3 (Z = OiPr, isopropoxo)", "PBE0-D3(BJ)": 2.142}]}]}